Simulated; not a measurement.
{"formula": "ZrNbFe4", "space_group": "F-43m", "property": "Bader charges", "method": {"name": "r²SCAN, with Bader's analysis of the density", "program": "our DFT code", "known_error": "In our tests on over 100 crystals, our DFT code's and VASP's mean charges of an element differed by 0.01 e in the median, and by about 0.3 e at most, in perchlorates, where our DFT code's match a calculation with all the electrons."}, "notes": ["A Bader charge is not an oxidation state: in a salt it's usually smaller, and in an alloy it also counts how the atoms share the space.", "Our own script averages the atoms' charges, and gives any maximum of the density on a bond between two like atoms of a non-metal or metalloid to those atoms.", "Electrons between the atoms, as in an electride, count as an atom's unless the density has a maximum there.", "The remaining notes are on the crystal's structure and ground state.", "r²SCAN puts the magnetic metals Cr, Fe and Co too low in energy beside many of their compounds, so one that has been made can seem unstable, most of all where that element is among its competing phases.", "r²SCAN can give a metal moments that are too large, or that the real one lacks, and can choose the wrong order."], "caution": "The crystal's structure or ground state is in some doubt; see the notes after the results.", "structure": {"cell": {"a": 6.999}, "sites": [["Zr", "4a", 0, 0, 0], ["Nb", "4c", 0.25, 0.25, 0.25], ["Fe", "16e", 0.6248, 0.6248, 0.6248]], "relaxed_in": "r²SCAN", "starting_structure": "a calculated one from the Materials Project"}, "values": {"mean_charges_e": {"Zr": 1.43, "Nb": 0.73, "Fe": -0.54}, "mean_basin_volumes_Å3": {"Zr": 13.6, "Nb": 16.1, "Fe": 14.0}}, "ground_state": {"method": "r²SCAN", "program": "our DFT code", "energy_above_hull_meV_per_atom": 28, "magnetic_order": "ferrimagnetic"}, "notes_on_the_results": {"notes": ["The remaining notes are on the crystal's structure and ground state.", "Another structure of this formula, one from the Materials Project in space group P-3m1, lies 16 meV per atom below the crystal."]}, "run_times": {"this_property": ["Our DFT code, r²SCAN single point with Bader charges (6 atoms, 1,024 k-points, spin-polarised): 43 s on 4 vCPUs (AMD EPYC)."]}}